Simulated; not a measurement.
{"formula": "Li2Ni3TeO8", "space_group": "C2/m", "property": "electric field gradients and quadrupole couplings", "method": {"name": "r²SCAN+U (U = 2.4 eV on Ni)", "program": "our DFT code", "known_error": "In our tests on 74 crystals, none a known magnet or with a U, 83 quadrupole couplings lay typically 10% from the measured ones, but small ones can be far off, and in four salts with nearly degenerate d orbitals Fe's Mössbauer splittings were mostly 1.6 to 3 times too large."}, "notes": ["The gradients are for atoms at rest. Vzz is the tensor's principal value of largest size. A coupling is the size of eQVzz/h, for the isotope's tabulated quadrupole moment Q (Stone, IAEA, INDC(NDS)-0833, 2021). A site's number counts its element's sites in the structure's order.", "Spin–orbit coupling is left out, which can move the gradients at and beside Te. In our tests it moved some heavy elements' by next to nothing, and Bi's in Bi₂Se₃ by over half.", "The gradients are those of the magnetic state, whose order, uneven filling of the orbitals or slight distortion can give a site a gradient or an asymmetry that the structure's symmetry forbids. Where it makes a site's atoms differ, the largest is given. An NQR line leaves out the hyperfine field of that order, which would split it.", "The remaining notes are on the crystal's structure and ground state.", "In our tests on oxides of divalent Mn or Ni, the gap in r²SCAN with a U was mostly too narrow, by up to 1.8 eV.", "r²SCAN+U can choose the wrong magnetic order, or give one to a crystal that really has none."], "caution": "Some of these results are doubtful; see the notes after them.", "structure": {"cell": {"a": 10.145, "b": 5.816, "c": 6.013, "beta": 125.47}, "sites": [["Li", "4i", 0.3717, 0, 0.5952], ["Ni", "2a", 0, 0, 0], ["Ni", "4e", 0.25, 0.25, 0], ["Te", "2c", 0, 0, 0.5], ["O", "4i", 0.2327, 0, 0.7295], ["O", "4i", 0.241, 0, 0.1863], ["O", "8j", 0.0135, 0.2296, 0.7474]], "relaxed_in": "r²SCAN+U (U = 2.4 eV on Ni)", "starting_structure": "a calculated one from the Materials Project"}, "values": {"sites": {"Li": {"Vzz_1e21_V_per_m2": 0.027, "asymmetry": 0.76, "Vzz_axis": "along b", "isotope": "7Li", "quadrupole_coupling_size_MHz": 0.026, "highest_NQR_line_MHz": 0.014}, "Ni1": {"Vzz_1e21_V_per_m2": -4.82, "asymmetry": 0.16, "isotope": "61Ni", "quadrupole_coupling_size_MHz": 18.9, "highest_NQR_line_MHz": 9.49}, "Ni2": {"Vzz_1e21_V_per_m2": -2.28, "asymmetry": 0.64, "isotope": "61Ni", "quadrupole_coupling_size_MHz": 8.92, "highest_NQR_line_MHz": 4.76}, "Te": {"Vzz_1e21_V_per_m2": -5.6, "asymmetry": 0.37}, "O1": {"Vzz_1e21_V_per_m2": 9.07, "asymmetry": 0.06, "isotope": "17O", "quadrupole_coupling_size_MHz": 5.61, "highest_NQR_line_MHz": 1.68}, "O2": {"Vzz_1e21_V_per_m2": -9.83, "asymmetry": 0.42, "isotope": "17O", "quadrupole_coupling_size_MHz": 6.08, "highest_NQR_line_MHz": 1.77}, "O3": {"Vzz_1e21_V_per_m2": 8.23, "asymmetry": 0.81, "isotope": "17O", "quadrupole_coupling_size_MHz": 5.09, "highest_NQR_line_MHz": 1.39}}}, "ground_state": {"method": "r²SCAN+U", "program": "our DFT code", "energy_above_hull_meV_per_atom": 2, "magnetic_order": "antiferromagnetic"}, "notes_on_the_results": {"notes": ["The gradient at Ni1 and Ni2 is less sure than the known error says. In our repeats of gradients over 0.3 × 10²¹ V/m² that passed our other checks, our DFT code's and VASP's sizes differed by over a quarter at 17 of 48 sites of Ni and 12 of 44 of Ir, against 4% of all others.", "Where the asymmetry is near 1, Vzz's sign and axis say little.", "The remaining notes are on the crystal's structure and ground state.", "The electrons with a U may settle in several states, and this is the lowest that a search found in this cell."]}, "run_times": {"this_property": ["Our DFT code, r²SCAN+U single point with electric field gradients (28 atoms, 147 k-points, spin-polarised): 1.7 min on 16 vCPUs (Intel Xeon)."]}}